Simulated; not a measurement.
{"formula": "KSr2PuBr8", "space_group": "P2/m", "property": "magnetic ground state among collinear orders", "method": {"name": "r²SCAN+U (U = 1 eV on Pu)", "program": "dft", "known_error": "Our tests don't give its error for the magnetic order of a compound of Np or Pu, and it can choose the wrong order, or give one to a crystal that really has none."}, "notes": ["The moments are spins alone, and a site's is that within a sphere whose radius is about 0.4 of its atom's shortest bond.", "The values with spin–orbit coupling rest on a further run, with no atom moved and the spins started along c. All the others leave it out. A small change in an actinide's spin doesn't show that the coupling matters little.", "The moments on plutonium are the spins alone, without the orbital moment, which opposes the spin and is usually as large or larger. The real moments on plutonium, and their order, may be quite different, or they may vanish. With five 5f electrons plutonium's real moment is about 1 μB at most, and with six it is zero, so a larger spin here doesn't mean a larger real moment.", "With spin–orbit coupling a gap in r²SCAN+U is usually too narrow, so it needn't be nearer the real one than the gap without."], "caution": "Some of these results are doubtful; see the notes after them.", "values": {"magnetic_order": "ferromagnetic", "kind_of_order_is_decided_in_this_method": false, "net_moment_μB_per_formula_unit": 5.0, "magnetisation_T": 0.13, "site_moments_μB": {"Pu": 4.81}, "with_spin_orbit": {"sizes_of_spin_moments_μB": {"Pu": 4.65}, "net_spin_moment_μB_per_formula_unit": 4.86}, "without_it_on_the_same_k_points": {"sizes_of_spin_moments_μB": {"Pu": 4.81}, "net_spin_moment_μB_per_formula_unit": 5.0}}, "structure": {"cell": {"a": 6.891, "b": 9.335, "c": 7.165, "beta": 89.94}, "sites": [["K", "1a", 0, 0, 0], ["Sr", "2l", 0.5, 0.2468, 0.5], ["Pu", "1b", 0, 0.5, 0], ["Br", "2m", 0.2638, 0, 0.3596], ["Br", "2n", 0.2526, 0.5, 0.3346], ["Br", "4o", 0.2414, 0.2793, 0.8467]], "relaxed_in": "r²SCAN+U (U = 1 eV on Pu)", "starting_structure": "a calculated one from the Alexandria database"}, "ground_state": {"method": "r²SCAN+U", "program": "dft", "energy_above_hull_meV_per_atom": 44}, "notes_on_the_results": {"notes": ["The lowest orders that were compared lie within 1 meV per magnetic atom of each other, so in this method the crystal would order only below about 10 K, if at all, unless other pairs of spins couple more strongly.", "The magnetic order is undecided, since the lowest states are too close to rank with confidence. One of them has opposed spins and no net moment, and the values are for another.", "This is the lowest state found from eight collinear starts. With the full k-points, and relaxed only where that promised a gain, the best other state, in which the share of Pu–Pu pairs that are opposed is none at 6.89 Å, all at 7.17 Å and all at 9.34 Å, lies within 0.1 meV per Pu of it.", "The electrons with a U may settle in several states, and this is the lowest that a search found in this cell. A run that starts from free atoms' orbitals, with high parallel spins, ends instead in another insulating state. That lies 3 meV per atom above the lowest state that a search of the orbitals finds, with both on a starting guess that a learned potential had relaxed and DFT hadn't."]}}